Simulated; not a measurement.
{"formula": "Fe2B", "space_group": "I4/mcm", "property": "relaxed structure and ground state", "method": {"name": "BLYP", "program": "dft", "in_general": "The crystal is relaxed with density functional theory in a plane-wave PAW code, using BLYP, a GGA functional, with spin. DFT starts from a learned potential's guess (PET-MAD or PET-OMat) where that lies near the starting structure, and from the starting structure too where the guess goes far. A few collinear magnetic orders are tried wherever a moment survives, and the relaxation keeps the starting symmetry unless such an order lowers it. All this is at 0 K, for perfectly ordered crystals, without zero-point energy, spin–orbit coupling, a Hubbard U or long-range dispersion forces."}, "structure": {"cell": {"a": 5.105, "c": 4.315}, "sites": [["Fe", "8h", 0.168, 0.668, 0], ["B", "4a", 0, 0, 0.25]], "relaxed_in": "BLYP", "starting_structure": "a measured one from the Crystallography Open Database", "before_relaxation": {"space_group": "I4/mcm", "cell": {"a": 5.109, "c": 4.249}, "sites": [["Fe", "8h", 0.1661, 0.6661, 0], ["B", "4a", 0, 0, 0.25]]}}, "values": {"volume_Å3_per_atom": 9.37, "density_g_per_cm3": 7.23, "formation_energy_eV_per_atom": -0.186, "band_gap_eV": 0.0, "magnetic_order": "ferromagnetic", "net_spin_moment_μB_per_formula_unit": 3.79, "largest_atomic_spin_moment_μB": 1.94}, "measured": ["Measured at an unlisted temperature: a = 5.109 Å and c = 4.249 Å (Anisotropy in single-crystal refractory compounds, Proceedings of an international symposium 1, 3, 1968; COD 1511153). The relaxed volume is 1.4% larger. In the measured cell, the relaxed fractional coordinates put every atom within 0.02 Å of its measured place."], "notes_on_the_results": {"notes": ["Relaxed Fe₂B: space group I4/mcm, 6 atoms in the primitive cell, 9.37 Å³ per atom, 7.23 g/cm³", "Neighbours: Fe has 4 B at 2.18 Å and 11 Fe at 2.43 to 2.76 Å. B has 2 B at 2.16 Å and 8 Fe at 2.18 Å.", "Formation energy: −0.186 eV per atom, from ferromagnetic bcc Fe (space group Im-3m) and α-rhombohedral B (space group R-3m).", "Magnetism: ferromagnetic, with a net moment of 3.79 μB per formula unit (μ₀M = 1.570 T). The moments within atomic spheres, whose radii are about 0.4 of each atom's shortest bond and so grow with it, are Fe 1.94, B −0.13 μB.", "This is the lowest state found from 16 collinear starts. On the structure relaxed from parallel spins, rougher runs with fewer k-points give the states these energies in meV per Fe, by the share of Fe–Fe pairs that are opposed: parallel, 0; none at 2.43 Å, half at 2.46 Å and none at 2.69 Å, +84; none at 2.43 Å, half at 2.46 Å and half at 2.69 Å, +107; all at 2.43 Å, none at 2.46 Å and half at 2.69 Å, +141. With each relaxed and with the full k-points, the best other state of short period lies 98 meV per Fe higher. An order that turns over less often, as with two layers up and two down, or unevenly, as with one spin in four, lies closer to parallel spins, at +84 meV per Fe in the rougher runs, but isn't counted as the best other state. The list leaves out further states, from +152 up.", "Band gap (BLYP): none, so it is a metal. The density of states at the Fermi level, averaged over about 0.1 eV, is 0.75 per eV per atom. Its spin polarisation is 24%, in favour of the minority spin."]}, "run_times": {"this_calculation": ["BLYP single point, 17 runs: from 4 s (6 atoms, 192 k-points, spin-polarised) to 11 s (12 atoms, 288 k-points, spin-polarised, light settings) on 4 vCPUs, summing to 2.0 min.", "BLYP single point (12 atoms, 864 k-points, spin-polarised): 6 s on 16 vCPUs (AMD EPYC).", "BLYP relaxation (6 atoms, 9×9×9 k-mesh, spin-polarised, 7 steps): 9 s on 4 vCPUs (AMD EPYC).", "BLYP relaxation (12 atoms, 375 k-points, spin-polarised, 8 steps): 8 s on 16 vCPUs (AMD EPYC).", "BLYP single point (12 atoms, 288 k-points, spin-polarised, light settings): 1.9 min on 4 vCPUs (AMD EPYC).", "BLYP single point with band energies (6 atoms, 12×12×12 k-mesh, bands at 349 k-points, spin-polarised): 13 s on 4 vCPUs (AMD EPYC).", "Together these used 21 vCPU-minutes."]}}